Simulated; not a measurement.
{"formula": "La8CuAl2", "space_group": "C2/m", "property": "orbital make-up of the electronic states", "method": {"name": "r²SCAN, with Löwdin's projections of the states", "program": "our DFT code", "known_error": "In our tests on 61 crystals, our DFT code and VASP agreed within 0.05 eV on a centre and 1 point on a share nine times in ten, but another choice of orbitals often changes a share by 10 to 60% of itself, and typically moves a centre by 0.1 eV, or by 0.3 for an early metal's d and 0.7 for a metal's p."}, "notes": ["Our DFT code projects the states on free atoms' orbitals, made orthogonal by Löwdin's method, and our own script averages over energy, so counts and shares are approximate.", "A shell's centre is the mean energy of the middle 80% of its filled states, over all its element's atoms, and its marks are the means around their 10% and 90% points. Its count includes its share of the bonds, so a formally empty shell has one too.", "Energies are from the Fermi level, and states are counted down to −12 eV, or −17 for La 5d and Al 3p. A shell may have gaps between its marks, so its centre is a mean and needn't be a level. Weight in a distant band can pull a mark far out, and the centre too.", "Densities of states are of both spins, and are converged to about 5%, except beside narrow peaks and in dips. Those at the Fermi level are averaged over about 0.1 eV, so beside a steep edge they take in its tail.", "The rest of the states lies in shells that aren't named, such as most elements' outer s, or in no orbital, as between the atoms. Most metals' empty p shells aren't projected on, so their neighbours' counts and shares take in part of that weight.", "The d shell of La is wide enough to take in part of the neighbours' states, so its weight in the filled states and at the Fermi level can be too high.", "The f shell of La is empty in the free atom, so its count is mixed in from other states, and its weight in the filled states and at the Fermi level depends much on the projection."], "structure": {"cell": {"a": 19.215, "b": 5.315, "c": 6.907, "beta": 106.41}, "sites": [["La", "4i", 0.092, 0, 0.442], ["La", "4i", 0.1557, 0, 0.9537], ["La", "4i", 0.2883, 0, 0.7308], ["La", "4i", 0.4878, 0, 0.215], ["Cu", "2a", 0, 0, 0], ["Al", "4i", 0.322, 0, 0.2883]], "relaxed_in": "r²SCAN", "starting_structure": "a calculated one from the Alexandria database"}, "values": {"filled_shells": {"La 5d": {"electrons_per_atom": 2.3, "centre_eV": -1.27, "lower_mark_eV": -3.6, "upper_mark_eV": -0.3}, "La 4f": {"electrons_per_atom": 0.1, "centre_eV": -0.88, "lower_mark_eV": -2.8, "upper_mark_eV": -0.1}, "Cu 3d": {"electrons_per_atom": 9.6, "centre_eV": -3.27, "lower_mark_eV": -3.4, "upper_mark_eV": -3.1}, "Al 3p": {"electrons_per_atom": 2.1, "centre_eV": -1.39, "lower_mark_eV": -2.1, "upper_mark_eV": -0.5}}, "states_at_the_fermi_level_per_eV_per_atom": 0.83, "mean_states_per_eV_per_atom_in_ranges_from_the_fermi_level": {"−1.5 to 0 eV": 1.07, "−0.3 to 0 eV": 0.84, "0 to 0.3 eV": 0.91, "0 to 1.5 eV": 1.44}, "shares_at_the_fermi_level_percent": {"La 5d": 73, "La 4f": 9, "Al 3p": 6, "Cu 3d": 1, "the rest": 12}, "states_at_the_fermi_level_per_eV_per_atom_of_its_element": {"La 5d": 0.83, "La 4f": 0.1, "Cu 3d": 0.094, "Al 3p": 0.25}}, "ground_state": {"method": "r²SCAN", "program": "our DFT code", "energy_above_hull_meV_per_atom": 19, "magnetic_order": "none"}, "notes_on_the_results": {"notes": ["Within 1.5 eV of the Fermi level the density of states, per eV and atom and averaged over about 0.1 eV, is highest (2.46) at the upper end of that range. Within 1.5 eV of the Fermi level it is lowest (0.80) at the lower end of that range."]}, "run_times": {"this_property": ["Our DFT code, r²SCAN single point with density of states (11 atoms, 294 k-points, 1,690-point k-mesh for the density of states): 89 s on 16 vCPUs (AMD EPYC)."]}}